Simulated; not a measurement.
{"formula": "Mn2SnS4", "space_group": "P2/m", "property": "orbital make-up of the electronic states", "method": {"name": "r²SCAN, with Löwdin's projections of the states", "program": "our DFT code", "known_error": "In our tests on 61 crystals, our DFT code and VASP agreed within 0.05 eV on a centre and 1 point on a share nine times in ten, but another choice of orbitals often changes a share by 10 to 60% of itself, and typically moves a centre by 0.1 eV, or by 0.3 for an early metal's d and 0.7 for a metal's p."}, "notes": ["Our DFT code projects the states on free atoms' orbitals, made orthogonal by Löwdin's method, and our own script averages over energy, so counts and shares are approximate.", "A shell's centre is the mean energy of the middle 80% of its filled states, over all its element's atoms, and its marks are the means around their 10% and 90% points. Its count includes its share of the bonds, so a formally empty shell has one too.", "Energies are from the Fermi level, and states are counted down to −12 eV, or −17 for Sn 5s, Sn 5p and S 3p. A shell may have gaps between its marks, so its centre is a mean and needn't be a level. Weight in a distant band can pull a mark far out, and the centre too.", "Densities of states are of both spins, and are converged to about 5%, except beside narrow peaks and in dips. Those at the Fermi level are averaged over about 0.1 eV, so beside a steep edge they take in its tail.", "The rest of the states lies in shells that aren't named, such as most elements' outer s, or in no orbital, as between the atoms. Most metals' empty p shells aren't projected on, so their neighbours' counts and shares take in part of that weight.", "These states are calculated without spin–orbit coupling, which would split Sn 5p.", "The remaining notes are on the crystal's structure and ground state.", "Without a U, r²SCAN can turn an insulating sulfide or selenide with moments into a metal, as r²SCAN did GaV₄S₈ in our tests, though most such metals had no gap in HSE06 either.", "r²SCAN can give a metal moments that are too large, or that the real one lacks, and can choose the wrong order."], "structure": {"cell": {"a": 6.29, "b": 3.601, "c": 6.641, "beta": 108.09}, "sites": [["Mn", "1a", 0, 0, 0], ["Mn", "1e", 0.5, 0.5, 0], ["Sn", "1f", 0, 0.5, 0.5], ["S", "2m", 0.2648, 0, 0.7654], ["S", "2n", 0.2222, 0.5, 0.2028]], "relaxed_in": "r²SCAN", "starting_structure": "a calculated one from the Materials Project"}, "values": {"filled_shells": {"Mn 3d": {"electrons_per_atom": 5.3, "centre_eV": -3.37, "lower_mark_eV": -4.9, "upper_mark_eV": -1.4}, "Sn 5s": {"electrons_per_atom": 1.6, "centre_eV": -6.14, "lower_mark_eV": -11.6, "upper_mark_eV": -0.6}, "Sn 5p": {"electrons_per_atom": 1.7, "centre_eV": null, "lower_mark_eV": null, "upper_mark_eV": -1.9}, "S 3p": {"electrons_per_atom": 4.8, "centre_eV": -3.45, "lower_mark_eV": -5.9, "upper_mark_eV": -1.2}}, "states_at_the_fermi_level_per_eV_per_atom": 0.2, "mean_states_per_eV_per_atom_in_ranges_from_the_fermi_level": {"−1.5 to 0 eV": 0.4, "−0.3 to 0 eV": 0.34, "0 to 0.3 eV": 0.2, "0 to 1.5 eV": 0.25}, "shares_at_the_fermi_level_percent": {"S 3p": 58, "Mn 3d": 24, "Sn 5s": 10, "Sn 5p": 2, "the rest": 5}, "states_at_the_fermi_level_per_eV_per_atom_of_its_element": {"Mn 3d": 0.17, "Sn 5s": 0.14, "Sn 5p": 0.029, "S 3p": 0.21}}, "ground_state": {"method": "r²SCAN", "program": "our DFT code", "energy_above_hull_meV_per_atom": 106, "magnetic_order": "ferromagnetic"}, "notes_on_the_results": {"notes": ["Part of Sn 5p lies far down, among the s bands, which pull its lower mark down to −13.6 eV, and can pull its centre too, which comes out at −6.41 eV, so neither is given as a value.", "Within 1.5 eV of the Fermi level the density of states, per eV and atom and averaged over about 0.1 eV, is highest (0.55) at the lower end of that range. Within 1.5 eV of the Fermi level it is lowest (0.15) at +1.00 eV.", "The remaining notes are on the crystal's structure and ground state.", "Another structure of this formula, one from the Materials Project in space group Cmmm, lies 86 meV per atom below the crystal."]}, "run_times": {"this_property": ["Our DFT code, r²SCAN single point with density of states (7 atoms, 360 k-points, 2,178-point k-mesh for the density of states, spin-polarised): 53 s on 16 vCPUs (AMD EPYC)."]}}